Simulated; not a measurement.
{"formula": "Ba3Co(CN)3", "space_group": "P6_3/m", "property": "surface energy and band edges", "of": {"face": "(0 0 0 1)", "termination": "Ba3CoC3N3, with Ba3CoC3N3 at 2.89 Å beneath it as cut"}, "method": {"name": "r²SCAN on a slab, with HSE06 for the band edges that are marked so", "program": "dft", "known_error": "In our tests on ten faces, ionisation energies were on average 0.4 eV off in HSE06 and 0.8 in r²SCAN, and up to 1.1 and 1.7 too low (MgO), and seven faces' affinities 0.3 and 0.4 eV off on average, and up to 0.9 and 1.2; the surface energy is untested."}, "notes": ["The band edges are the crystal's own, and leave out the face's states in the gap.", "The cut breaks 8.4 Ba–C (2.99 Å) and 8.4 Ba–N (2.93 Å) bonds per nm², for the two new faces together.", "The slab is bare and stoichiometric. A learned potential (PET-OMat) chose its cut and starting positions, from which r²SCAN relaxed it, with its middle held. A reconstruction may have been missed."], "caution": "Some of these results are doubtful; see the notes after them.", "values": {"surface_energy_J_per_m2": 0.6, "ionisation_energy_eV": 2.2, "electron_affinity_eV": 1.41, "ionisation_energy_hse06_eV": 2.27, "electron_affinity_hse06_eV": 1.09, "gap_at_face_eV": 0.26, "filled_surface_states_above_valence_top_eV": 0.39, "empty_surface_states_below_conduction_bottom_eV": 0.14, "tensile_surface_stress_averaged_over_directions_N_per_m": 0.7, "outer_atoms_move_out_from_slab_middle_A": {"Ba": -0.08, "Co": -0.18, "C": 0.0, "N": 0.0}}, "structure": {"cell": {"a": 9.069, "c": 5.775}, "sites": [["Ba", "6h", 0.3775, 0.0691, 0.25], ["Co", "2c", "1/3", "2/3", 0.25], ["C", "6h", 0.156, 0.6941, 0.25], ["N", "6h", 0.0317, 0.7155, 0.25]], "relaxed_in": "r²SCAN", "starting_structure": "a calculated one from the Materials Project", "slab": {"atoms": 60, "thickness_A": 17.3, "surface_cell": {"a": 9.07, "b": 9.07, "gamma": 120.0}}}, "ground_state": {"method": "r²SCAN", "program": "dft", "energy_above_hull_meV_per_atom": 0, "magnetic_order": "none"}, "notes_on_the_results": {"notes": ["The band edges in HSE06 rest on its gap for the crystal, of 1.18 eV. If this gap lies between the filled and the empty d levels of Co, HSE06 may overstate it, since in pyrite it sets such levels over 1 eV farther apart than GW does (Zhang and Jiang, 2021, Front. Chem. 9, 747972).", "The remaining notes are on the crystal's structure and ground state.", "At its size, the gap in r²SCAN is typically 20 to 40% too narrow, by our tests, and can be under half the real one."]}, "run_times": {"this_property": ["The learned potential PET-OMat, first guess at the structure, which DFT may not use (20 atoms): 12 s on 4 vCPUs (AMD EPYC).", "The learned potential PET-OMat, screening and relaxations of candidate slabs, 4 runs: from 1.9 min (at most 128 atoms, 1 face) to 17 min (at most 128 atoms, 14 faces) on 16 vCPUs (AMD EPYC), summing to 30 min.", "r²SCAN relaxation in a fixed cell, 6 runs (cell with vacuum): from 19 s (40 atoms, 9 k-points, 7 steps) to 77 s (100 atoms, 8 k-points, 5 steps) on 16 vCPUs (AMD EPYC), summing to 3.9 min.", "r²SCAN single point, 7 runs (cell with vacuum): from 10 s (40 atoms, 16 k-points) to 54 s (100 atoms, 10 k-points) on 16 vCPUs (AMD EPYC), summing to 3.0 min.", "r²SCAN single point, 5 runs: from 16 s (20 atoms, 96 k-points) to 28 s (20 atoms, 100 k-points) on 4 vCPUs (AMD EPYC), summing to 1.8 min.", "r²SCAN single point with band energies, 3 runs (cell with vacuum): from 27 s (60 atoms, 16 k-points, bands at 6 k-points) to 2.0 min (100 atoms, 10 k-points, bands at 18 k-points) on 16 vCPUs (AMD EPYC), summing to 3.6 min.", "r²SCAN single point with band energies, 2 runs (20 atoms, bands at 1 k-point): 15 s (45 k-points) and 18 s (80 k-points) on 4 vCPUs (AMD EPYC).", "HSE06 single point with band energies (20 atoms, 45 k-points, bands at 2 k-points): 30 s on 16 vCPUs (AMD EPYC).", "HSE06 single point (20 atoms, 45 k-points): 1.8 min on 16 vCPUs (AMD EPYC).", "HSE06 single point, 3 runs (cell with vacuum): from 32 s (40 atoms, 4 k-points) to 2.6 min (60 atoms, 6 k-points) on 16 vCPUs (AMD EPYC), summing to 4.0 min.", "Together these used 13 vCPU-hours.", "These runs were for 3 cuts of its faces together."]}}